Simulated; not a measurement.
{"material": "amorphous Y₂O₃", "defect": "interstitial H", "method": "These results are calculated by density functional theory, in the hybrid HSE06 unless a key names another functional. The film is modelled by 6 periodic cells, with no surface, which were chosen from 12 for a low energy and a wide gap. First the learned potential PET-MAD-S 1.6 quenched them from the melt at about 600 K/ps, with springs to keep hot anions from pairing. r²SCAN then aged each by keeping whichever of over 100 local disturbances lowered it, and r²SCAN+rVV10 relaxed it to zero stress. Plain r²SCAN then relaxed its atoms once more. Each site is a random hollow of a cell. The film only relaxes about the defect, and isn't melted or annealed with it, so an impurity that was there during growth may be bonded otherwise. The search can move the defect by a bond or more, and to another place at each charge. Our plane-wave PAW DFT code relaxed each charge at fixed volume and spin, first in r²SCAN (500 eV) from distorted starts and from the neighbouring charges' structures, and then in HSE06 (450 eV) from the best of those, at the k-point (¼, ¼, ¼), with Γ too for the band edges. Spin–orbit coupling and zero-point motion are left out. Charged cells have Kumagai and Oba's correction, and vertical levels that of Gake et al., both in our own code, with the film's dielectric constants from perturbation theory in r²SCAN, at Γ in one to three of its cells.", "known_error": "In our tests, mostly on vacancies, H and main-group guests in oxides and nitrides, a site's thermodynamic level in HSE06 moved by 0.05 eV in VASP at the same structures (root mean square), by 0.2 in a cell four times as large, and by 0.2 with 60% more starts, which moved a mean of six sites by 0.1. Most hardly moved, and a few by 1 eV or more. Those starts moved HSE06's vertical levels by 0.4 eV, and formation energies in both HSE06 and r²SCAN by 0.2, apart from two sites in Si₃N₄. Where we compared them, HSE06's gaps of such cells lay from about 1.5 eV under measured ones (SiO₂ and AlN) to about 1 over (Nb₂O₅), so whether a level near an edge is in a real film's gap isn't settled.", "check_against_measurements": "In HSE06, eleven vertical levels in amorphous oxides were 0.9 eV from measured absorption, photoemission and detrapping energies (root mean square), which misses our bar of 0.6, though an absorption also has the attraction that these leave out. The error in a change was 1.2 eV, against 2.1 for predicting none. HSE06's thermodynamic levels in two silicate glasses failed against redox potentials in melts: under 80% of pairs were in order, and changes were worse than predicting none. A melt compensates each charge and these cells don't, and the errors follow the defect's charge, by about 1 eV for each unit.", "definitions": "A level is the Fermi level at which two relaxed charges are equal in energy, whatever barrier lies between them. A vertical level keeps the atoms of its first charge, and has no attraction between electron and hole. Each method's edges are its own highest filled and lowest empty levels of the same cell with nothing added. They can be tail states, and they and the film's own traps can lie on the miscoordinated atoms that a fast quench leaves. U is the level at which a charge gains an electron less that at which it loses one. It is given only at sites where every carrier is on or beside the defect, so its mean needn't be the difference of the mean levels. A carrier counts as spread if under about half of it lies in a sphere of 15 atoms' volume. So small a cell can't hold a shallow, hydrogen-like state. A state with no unpaired electron is spin-restricted. Each method has its own state of each charge, which is the lowest that it found, except that one with a spread carrier has to be 0.7 eV lower to count, and one with a carrier trapped elsewhere 0.5 eV. Charges that weren't tried can be lower, as the film itself can trap further carriers. A bond is any contact within 0.45 Å of the covalent radii's sum that no third atom bridges at over 80°. Formation energies have the Fermi level at the method's own valence edge, and exchange atoms with H₂ molecules. They leave out what the glass itself gained, where undoing the defect shows a gain. An atom's spin or share is that in its Voronoi cell.", "charges_tried": ["+1", "0", "−1"], "site": "4 of 6", "place_angstrom": [2.52, 10.58, 10.85], "the_host_cells_atoms_by_number_of_bonds_in_r2scan": {"O": {"3": 7, "4": 48, "5": 8}, "Y": {"5": 6, "6": 29, "7": 7}}, "structure_before_relaxing_made_from_the_r2scan_host": {"lattice_angstrom": [[11.594, -0.158, -0.03], [-0.158, 11.712, -0.091], [-0.03, -0.091, 11.628]], "positions_angstrom": {"O1": [4.39, 6.68, 3.9], "O2": [10.88, 5.79, 2.07], "O3": [1.93, 5.05, 7.48], "O4": [9.68, 0.1, 11.37], "O5": [0.72, 8.98, 9.62], "O6": [5.37, 1.79, 9.56], "O7": [0.29, 10.9, 3.52], "O8": [0.18, 8.76, 1.19], "O9": [7.73, 2.77, 11.01], "O10": [10.01, 2.57, 5.03], "O11": [1.14, 5.57, 4.32], "O12": [6.66, 1.87, 1.87], "O13": [0.48, 2.6, 2.66], "O14": [7.68, 0.02, 6.76], "O15": [8.54, 6.79, 9.41], "O16": [3.58, 3.66, 2.06], "O17": [2.38, 5.71, 10.26], "O18": [1.54, 11.53, 9.18], "O19": [6.56, 8.72, 9.88], "O20": [8.72, 8.84, 0.97], "O21": [1.76, 1.7, 5.58], "O22": [1.97, 10.77, 6.44], "O23": [4.76, 10.24, 6.23], "O24": [10.82, 11.15, 5.95], "O25": [6.28, 10.77, 0.53], "O26": [9.21, 3.2, 2.23], "O27": [9.63, 9.56, 9.36], "O28": [0.84, 0.33, 0.73], "O29": [6.23, 0.5, 4.26], "O30": [7.48, 0.05, 9.66], "O31": [5.68, 4.64, 11.5], "O32": [7.42, 6.74, 3.65], "O33": [5.56, 7.8, 0.81], "O34": [5.82, 6.02, 9.13], "O35": [4.19, 10.88, 9.27], "O36": [10.77, 8.25, 3.87], "O37": [3.43, 8.11, 9.63], "O38": [5.31, 9.52, 3.33], "O39": [3.22, 0.29, 3.03], "O40": [2.27, 8.83, 3.68], "O41": [8.28, 9.53, 3.79], "O42": [7.39, 3.72, 4.83], "O43": [11.19, 6.35, 10.61], "O44": [7.76, 6.03, 6.47], "O45": [10.81, 8.04, 6.69], "O46": [4.17, 4.03, 8.59], "O47": [10.67, 3.0, 10.52], "O48": [2.32, 2.97, 11.19], "O49": [10.62, 0.36, 8.65], "O50": [9.75, 0.49, 2.88], "O51": [7.94, 8.93, 6.53], "O52": [10.19, 5.5, 5.2], "O53": [8.29, 3.45, 8.44], "O54": [8.42, 5.64, 0.22], "O55": [2.51, 6.45, 1.53], "O56": [10.79, 5.18, 8.13], "O57": [5.07, 7.06, 6.66], "O58": [4.27, 4.22, 5.29], "O59": [1.73, 2.42, 8.47], "O60": [4.15, 0.89, 0.37], "O61": [2.11, 7.94, 6.68], "O62": [3.02, 9.3, 0.65], "O63": [4.23, 1.31, 7.05], "Y64": [3.68, 6.21, 8.37], "Y65": [5.33, 0.02, 2.38], "Y66": [9.11, 1.6, 9.6], "Y67": [3.55, 0.23, 5.35], "Y68": [3.92, 8.02, 2.21], "Y69": [0.77, 7.26, 2.89], "Y70": [1.0, 4.16, 9.49], "Y71": [9.22, 10.59, 7.34], "Y72": [4.72, 9.48, 10.86], "Y73": [3.13, 3.23, 6.86], "Y74": [3.54, 4.79, 0.21], "Y75": [6.14, 3.82, 9.36], "Y76": [6.92, 7.51, 7.88], "Y77": [3.85, 8.34, 5.41], "Y78": [7.03, 8.42, 2.4], "Y79": [6.1, 5.54, 5.08], "Y80": [0.47, 6.19, 6.41], "Y81": [2.49, 9.68, 8.36], "Y82": [11.37, 10.82, 10.29], "Y83": [10.52, 1.73, 1.11], "Y84": [9.99, 10.01, 2.58], "Y85": [6.73, 6.69, 10.93], "Y86": [9.45, 4.77, 9.9], "Y87": [1.67, 7.62, 11.09], "Y88": [0.85, 0.73, 7.45], "Y89": [3.23, 1.34, 9.87], "Y90": [10.04, 7.06, 0.66], "Y91": [11.47, 1.03, 4.34], "Y92": [8.06, 10.09, 10.83], "Y93": [10.78, 4.19, 3.5], "Y94": [8.01, 1.88, 3.8], "Y95": [0.48, 9.55, 5.36], "Y96": [1.67, 10.49, 1.93], "Y97": [2.44, 1.93, 1.51], "Y98": [6.29, 1.05, 11.37], "Y99": [8.94, 4.13, 6.38], "Y100": [6.71, 10.37, 5.14], "Y101": [7.39, 3.91, 1.21], "Y102": [3.11, 4.91, 3.69], "Y103": [10.52, 7.62, 8.84], "Y104": [9.03, 7.47, 5.1], "Y105": [5.82, 0.15, 8.03], "H106": [2.52, 10.58, 10.85]}}, "gap_in_hse06_ev": 5.15, "gap_in_r2scan_ev": 4.18, "levels": [{"charges": "+1/0", "above_valence_edge_in_hse06_ev": 5.04, "below_conduction_edge_in_hse06_ev": 0.11, "above_valence_edge_in_r2scan_ev": 4.18}, {"charges": "0/−1", "above_valence_edge_in_hse06_ev": 2.19, "below_conduction_edge_in_hse06_ev": 2.96, "above_valence_edge_in_r2scan_ev": 1.43}, {"charges": "+1/−1", "above_valence_edge_in_hse06_ev": 3.61, "below_conduction_edge_in_hse06_ev": 1.54, "above_valence_edge_in_r2scan_ev": 2.81}], "vertical_levels": [{"from_charge": "0", "to_charge": "+1", "above_valence_edge_in_hse06_ev": 3.53, "below_conduction_edge_in_hse06_ev": 1.62}, {"from_charge": "−1", "to_charge": "0", "above_valence_edge_in_hse06_ev": 0.2, "below_conduction_edge_in_hse06_ev": 4.95}], "u_by_charge_in_hse06_ev": {"0": -2.84}, "states_in_hse06": [{"charge": "+1", "unpaired_electrons": 0, "carriers": "on or beside the defect", "lowest_of_the_charges_tried_at_fermi_levels": "below 3.61 eV", "formation_energy_in_hse06_ev": -3.05, "formation_energy_in_r2scan_ev": -2.26, "correction_included_in_hse06_ev": 0.1, "bonds_of_the_added_H": "O at 0.96 Å", "unpaired_electrons_tried_in_either_method": [0], "starts": {"HSE06": 1, "r²SCAN": 16}, "largest_force_ev_per_angstrom": 0.017, "relaxed_positions_of_atoms_that_moved_over_0.15_angstrom": {"O59": [1.62, 2.52, 8.39], "O63": [4.09, 1.3, 7.17], "Y89": [3.23, 1.57, 9.63], "H106": [3.51, 11.58, 11.62]}}, {"charge": "0", "unpaired_electrons": 1, "carriers": "on or beside the defect", "formation_energy_in_hse06_ev": 1.98, "formation_energy_in_r2scan_ev": 1.93, "bonds_of_the_added_H": "O at 1.00, Y at 2.48, Y at 2.66 Å", "atoms_with_most_spin": [{"atom": "H106", "spin": 0.27}, {"atom": "Y65", "spin": 0.13, "from_the_added_atom_angstrom": 2.5, "bonds": "O at 2.13, O at 2.24, O at 2.31, O at 2.36, H at 2.48, O at 2.48 Å"}, {"atom": "O62", "spin": 0.1, "from_the_added_atom_angstrom": 2.8, "bonds": "Y at 2.17, Y at 2.21, Y at 2.25, Y at 2.30 Å"}], "other_minima": [{"uncorrected_energy_over_this_in_hse06_ev": -0.44, "unpaired_electrons": 1, "carriers": "some trapped elsewhere in the film"}], "unpaired_electrons_tried_in_either_method": [1], "starts": {"HSE06": 2, "r²SCAN": 21}, "largest_force_ev_per_angstrom": 0.013, "relaxed_positions_of_atoms_that_moved_over_0.15_angstrom": {"O62": [2.87, 9.06, 0.56], "O63": [4.12, 1.3, 7.17], "Y89": [3.24, 1.5, 9.69], "H106": [3.71, 11.65, 11.95]}}, {"charge": "−1", "unpaired_electrons": 0, "lowest_of_the_charges_tried_at_fermi_levels": "above 3.61 eV", "formation_energy_in_hse06_ev": 4.18, "formation_energy_in_r2scan_ev": 3.36, "correction_included_in_hse06_ev": 0.09, "bonds_of_the_added_H": "Y at 2.05, Y at 2.14, Y at 2.25, Y at 2.59 Å", "other_minima": [{"uncorrected_energy_over_this_in_hse06_ev": 0.06, "unpaired_electrons": 0}], "unpaired_electrons_tried_in_either_method": [0], "starts": {"HSE06": 2, "r²SCAN": 12}, "largest_force_ev_per_angstrom": 0.049, "relaxed_positions_of_atoms_that_moved_over_0.15_angstrom": {"O8": [0.04, 8.81, 1.25], "O29": [6.45, 0.41, 4.16], "O38": [5.4, 9.25, 3.64], "O39": [3.22, 0.45, 3.11], "O46": [4.35, 4.12, 8.3], "O62": [2.74, 9.08, 0.46], "O63": [4.34, 1.33, 6.89], "Y87": [1.62, 7.54, 10.97], "Y89": [3.17, 1.26, 9.99], "H106": [4.01, 10.1, 13.4]}}]}